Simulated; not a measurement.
{"formula": "VO2", "space_group": "C2/m", "property": "phonon spectrum", "method": {"name": "harmonic phonons by finite displacements in r²SCAN+U", "program": "Our DFT code for the forces and phonopy 4.13 for the interpolation, with our own scripts for the force constants and sums", "known_error": "In our tests of r²SCAN, 11 of 136 crystals with a measured structure had an imaginary mode, and in 7 crystals whose lowest mode was at 20i to 73i cm⁻¹, VASP's lay within 9 cm⁻¹ of it."}, "notes": ["The force constants are from frozen waves at 14 distinct wavevectors, on a superlattice that is at least 12 Å across.", "The k-mesh stands for a supercell 44 Å across, and not the 48 or more that we aim at in a metal, to keep within our limits on one calculation's memory and time.", "Its magnetic state has less symmetry than its space group, as has any distortion that comes with it, which can split modes, and where it makes two kinds of one named point, the softer is listed.", "The electrons are smeared by 0.15 eV, which weakens any anomaly that comes from the Fermi surface.", "The zone's boundary is listed only where a wave doubles the cell.", "r²SCAN can invent an imaginary mode in a magnetic metal: in our test it gave a stable ferromagnet (hcp Co) a large one, in two programs.", "The k-points can move a metal's low modes far: in our tests a denser mesh raised one by half in one metal, and made a large imaginary one real in another.", "The spectrum is that of this magnetic state, and weak moments that the real metal lacks could hide an instability.", "A negative frequency is an imaginary one.", "Wavevectors q are in the reciprocal axes of the conventional cell.", "The remaining notes are on the crystal's structure and ground state.", "A real form can lie above another if it is made at high pressure or temperature. DFT can also misrank two forms, as r²SCAN puts rutile above anatase, and hcp Co above bcc.", "r²SCAN+U can choose the wrong magnetic order, or give one to a crystal that really has none.", "A U can give moments to a compound with one d electron that really has none, as it does the metal SrVO₃, and VO₂, whose ions really pair."], "caution": "Some of these results are doubtful; see the notes after them.", "structure": {"cell": {"a": 12.042, "b": 3.653, "c": 6.475, "beta": 106.49}, "sites": [["V", "4i", 0.1015, 0, 0.1848], ["V", "4i", 0.1923, 0, 0.7672], ["O", "4i", 0.0604, 0, 0.8724], ["O", "4i", 0.1337, 0, 0.5066], ["O", "4i", 0.2691, 0, 0.1581], ["O", "4i", 0.3623, 0, 0.7895]], "relaxed_in": "r²SCAN+U (U = 1 eV on V)", "starting_structure": "a measured one from the Crystallography Open Database"}, "values": {"has_imaginary_modes": true, "most_imaginary_frequency_cm-1": -119, "most_imaginary_at": "q = (3/4, 1/4, −1/2)", "highest_frequency_cm-1": 913, "optical_frequencies_at_gamma_cm-1": [117, 152, 156, 175, 179, 205, 239, 267, 268, 275, 293, 299, 320, 326, 334, 351, 351, 381, 390, 405, 435, 455, 470, 487, 488, 500, 520, 559, 602, 621, 657, 879, 913], "frequencies_at_zone_boundary_cm-1": {"q = (1, 0, 1/2)": [-43, 102, 104, 139, 153, 154, 179, 187, 215, 222, 242, 254, 262, 268, 277, 283, 306, 318, 330, 330, 333, 354, 380, 437, 448, 465, 468, 477, 492, 510, 551, 606, 611, 659, 898, 899], "q = (0, 0, 1/2)": [69, 81, 102, 140, 154, 163, 176, 180, 187, 241, 254, 262, 266, 288, 290, 301, 336, 342, 347, 348, 374, 382, 420, 436, 454, 460, 486, 491, 496, 512, 555, 603, 618, 657, 895, 902], "q = (1, 0, 0)": [71, 98, 112, 123, 125, 144, 163, 191, 197, 207, 224, 254, 276, 276, 279, 298, 313, 314, 316, 327, 342, 364, 414, 431, 450, 463, 468, 477, 493, 516, 550, 605, 610, 659, 895, 898], "q = (1/2, 1/2, 1/2)": [97, 135, 142, 174, 176, 202, 212, 228, 240, 254, 262, 272, 291, 310, 331, 340, 343, 360, 365, 375, 386, 390, 430, 436, 455, 472, 479, 499, 508, 522, 524, 550, 614, 655, 892, 900], "q = (1/2, 1/2, 0)": [120, 134, 134, 143, 181, 210, 221, 221, 246, 248, 261, 275, 291, 312, 315, 339, 362, 367, 367, 375, 396, 402, 419, 421, 454, 466, 483, 507, 510, 519, 527, 555, 616, 655, 893, 897]}, "dispersion_cm-1": {"(ζ, 0, 0)": {"ζ = 0": [0, 0, 0, 117, 152, 156, 175, 179, 205, 239, 267, 268, 275, 293, 299, 320, 326, 334, 351, 351, 381, 390, 405, 435, 455, 470, 487, 488, 500, 520, 559, 602, 621, 657, 879, 913], "ζ = 1/2": [48, 51, 111, 119, 149, 152, 166, 185, 202, 245, 261, 271, 275, 276, 292, 299, 316, 317, 338, 340, 347, 373, 420, 434, 457, 463, 477, 483, 496, 516, 554, 604, 615, 658, 884, 908], "ζ = 1": [71, 98, 112, 123, 125, 144, 163, 191, 197, 207, 224, 254, 276, 276, 279, 298, 313, 314, 316, 327, 342, 364, 414, 431, 450, 463, 468, 477, 493, 516, 550, 605, 610, 659, 895, 898]}, "(0, ζ, 0)": {"ζ = 0": [0, 0, 0, 117, 152, 156, 175, 179, 205, 239, 267, 268, 275, 293, 299, 320, 326, 334, 351, 351, 381, 390, 405, 435, 455, 470, 487, 488, 500, 520, 559, 602, 621, 657, 879, 913], "ζ = 1/2": [120, 125, 140, 154, 180, 199, 219, 219, 240, 246, 276, 276, 291, 307, 317, 346, 347, 367, 375, 382, 386, 409, 422, 425, 449, 464, 475, 503, 518, 518, 526, 555, 617, 655, 893, 897], "ζ = 3/4*": [-96, 115, 115, 159, 160, 165, 165, 176, 232, 239, 253, 257, 265, 295, 297, 316, 331, 343, 349, 370, 386, 388, 403, 419, 435, 448, 464, 465, 512, 512, 535, 578, 602, 648, 894, 894], "ζ = 1": [71, 98, 112, 123, 125, 144, 163, 191, 197, 207, 224, 254, 276, 276, 279, 298, 313, 314, 316, 327, 342, 364, 414, 431, 450, 463, 468, 477, 493, 516, 550, 605, 610, 659, 895, 898]}, "(0, 0, ζ)": {"ζ = 0": [0, 0, 0, 117, 152, 156, 175, 179, 205, 239, 267, 268, 275, 293, 299, 320, 326, 334, 351, 351, 381, 390, 405, 435, 455, 470, 487, 488, 500, 520, 559, 602, 621, 657, 879, 913], "ζ = 1/4*": [45, 51, 87, 112, 154, 161, 179, 184, 192, 239, 265, 269, 270, 286, 292, 323, 328, 330, 350, 350, 378, 387, 412, 434, 456, 469, 481, 489, 498, 516, 558, 602, 620, 657, 887, 907], "ζ = 1/2": [69, 81, 102, 140, 154, 163, 176, 180, 187, 241, 254, 262, 266, 288, 290, 301, 336, 342, 347, 348, 374, 382, 420, 436, 454, 460, 486, 491, 496, 512, 555, 603, 618, 657, 895, 902]}}, "density_of_states": {"bin_width_cm-1": 50, "percent_of_modes": [0, 2, 7, 9, 9, 12, 11, 10, 8, 9, 8, 2, 4, 2, 0, 0, 0, 4, 1], "percent_imaginary": 0.5}, "mean_frequency_cm-1": null, "zero_point_energy_meV_per_atom": null, "vibrational_entropy_J_per_K_mol_atoms": null, "isochoric_heat_capacity_J_per_K_mol_atoms": null}, "measured": ["Measured on VO2 (low-temperature phase, P21/c): highest zone-centre phonon 710 cm⁻¹ (infrared-active, E perpendicular to a_m, infrared spectroscopy)."], "ground_state": {"method": "r²SCAN+U", "program": "our DFT code", "energy_above_hull_meV_per_atom": 8, "magnetic_order": "ferromagnetic"}, "notes_on_the_results": {"notes": ["The imaginary modes weren't calculated again with more k-points, although too few can make one where the bands are steep.", "There are imaginary modes at 2 of the 14 wavevectors that were calculated. The lowest calculated mode is 119i cm⁻¹ at q = (3/4, 1/4, −1/2). It has 81% of its kinetic energy on O and 19% on V. O moves furthest. So the crystal, as calculated, would distort at 0 K, unless zero-point motion prevents it. Heat can make such a structure stable, which harmonic phonons can't show. The interpolation between the waves goes down to 161i cm⁻¹, which may be its own error.", "The sums over the modes don't count as values, since they need every mode to be real. With every imaginary mode, which is 0.5% of all, taken as a real one of the same size, the sums over the zone give a mean frequency of 374 cm⁻¹, a zero-point energy of 69.5 meV per atom, and at 298 K an entropy of 17.4 and a heat capacity of 18.9 J/(K·mol of atoms). The lowest gap in the spectrum runs from 659 to 879 cm⁻¹.", "It's calculated as a metal, without LO–TO splitting, so if the real crystal has a gap, the top of each band of modes may be too low.", "The forces are those of its calculated ferromagnetic order at 0 K.", "The dispersion's lines are in the reciprocal axes of the conventional cell, and run from Γ up to the wave that doubles the primitive cell. A point with * is interpolated, which is least sure for the lowest branches, and can make a real mode imaginary. Here the interpolation may well make the lowest modes too soft.", "The remaining notes are on the crystal's structure and ground state.", "The crystal lies 8 meV per atom above another structure of this formula, one from our own calculations in space group P2_1/c.", "The crystal comes out as a metal with its U, which suits insulators: a U favours moments, and an order of charges or orbitals that would open a gap can be missed."]}, "run_times": {"this_property": ["Our DFT code, r²SCAN+U single point, 379 runs (spin-polarised): from 26 s (12 atoms, 480 k-points) to 9.6 min (48 atoms, 120 k-points) on 16 vCPUs (AMD EPYC), summing to 23 h.", "phonopy, phonon spectrum and thermal properties from given force constants (12 atoms): 3 s on 4 vCPUs (AMD EPYC).", "phonopy, phonon density of states from given force constants (12 atoms): 2 s on 4 vCPUs (AMD EPYC).", "phonopy, phonon dispersion from given force constants (12 atoms): 2 s on 4 vCPUs (AMD EPYC).", "Together these used 366 vCPU-hours."]}}